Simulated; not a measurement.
{"material": "amorphous SiO₂/largely crystalline HfO₂ with an oxide layer of 50% Ba and 50% Th", "family": "dipole layers between amorphous silica and largely crystalline hafnia", "design": {"dopant": "Ba", "codopant": "Th", "share": 50}, "added_cations_1e14_per_cm2": {"Ba": 3.63, "Th": 3.63}, "method": "Learned potentials made this structure. NEP89 quenched the two films, and PET-MAD relaxed them, and then, with every mass set to 25 u, melted the middle of the stack at 5000 K, held it at 3200 K for 4.5 ps, cooled it to 1400 K in 9 ps and then to 100 K, and relaxed it. r²SCAN at 500 eV (PAW, Γ point, dipole correction) then relaxed it for up to 12 steps, towards 0.12 eV/Å. Atoms tagged 0 stayed where the potentials put them, and those tagged 2 moved as one body. The undoped stacks' and crystalline oxides' values were calculated beforehand in the DFT code, with the same PAW files. A threshold shift is the vacuum step of a blank, which is the same stack with a layer of HfO₂, less this stack's.", "check_against_measurements": "This method missed its check: for six elements, differences between mean shifts were 0.32 V off, where 0.25 was allowed and predicting no change gives 0.44. That supports a large change's direction, and not its size. The other quantities are unchecked. No measured shift was compared for Ba. No measured shift was compared for Th.", "limits": "There is no silicon channel, gate metal or fixed charge, and the layer was put at the interface by hand. The potentials have no explicit long-range electrostatics. PET-MAD's energies favour large dipoles more than r²SCAN's do, so it probably exaggerates differences between layers. The slab's free faces can set its gap. The melt's height is fixed by an assumed volume for each oxide, which the added thickness mostly repeats.", "note": "This is one small glass. Its step scatters from glass to glass by 0.6 to 1.2 V, depending on the layer, so only the mean of many is a prediction. A state's shares are as the DFT code divides it among the atoms, and another division would give other shares.", "zero_of_the_shifts": "The blank only adds HfO₂ to HfO₂, which should shift nothing, yet its vacuum step lies 0.26 ± 0.05 V from that of the stack with no layer, for an unknown cause. So the zero of these shifts is unsure by about that much, and those from the blank were mostly more negative than the measured ones.", "threshold_shift_of_all_cells_V": {"mean": -1.018, "standard_error": 0.074, "cells": 128, "mean_from_the_stack_with_no_layer": -0.753}, "r2SCAN": {"vacuum_step_hafnia_less_silica_eV": -0.262, "slab_gap_eV": 3.831, "highest_filled_state_shares": {"O": 0.87, "Si": 0.0, "Hf": 0.02, "Th": 0.08, "Ba": 0.03}, "lowest_empty_state_shares": {"O": 0.67, "Si": 0.21, "Hf": 0.03, "Th": 0.04, "Ba": 0.06}, "threshold_shift_V": -1.528, "largest_force_left_eV_per_angstrom": 0.091, "dopants": {"Ba": {"effective_coordination_number": 5.4, "oxygen_bond_angstrom": 2.681, "share_of_its_oxygens_on_Si": 0.43, "share_of_its_oxygens_on_Hf": 0.33}, "Th": {"effective_coordination_number": 4.81, "oxygen_bond_angstrom": 2.279, "share_of_its_oxygens_on_Si": 0.35, "share_of_its_oxygens_on_Hf": 0.35}}, "Si_O_Si_bridges": 45, "oxygens_on_one_Si": 6, "O_O_bonds": 0}, "structure_from_the_learned_potentials": {"cell_angstrom": [10.5, 10.5, 30.0], "elements": "O O Si O Si O Si O O O O Si O Si O O Si O O O O O O Si O O O O Si O O O Si Si Si O O Si O O Si O Si O O Si Si O O Si O Si Si O Si Si O O O O O O O O O O O Si O O Si Si Hf O O Hf O Hf Hf O O O O O O Hf O Hf O O O O O Hf Hf O Hf Hf O O Hf Hf O O Hf Hf Hf O O Hf O Hf O O O O O O Hf Hf O O O Hf O Hf O O O O O O O O O O O O Hf O O O Hf Hf Th O Ba Ba O O O O O Ba Ba Th O O O Th O O Th O", "tags": "11100011000100101010111111001111011110100100110001010000101110011011010122222211221222221121222212211121121121211122221212121121112111112112112111111111111111111111", "positions_angstrom": [[7.201, 2.886, 10.309], [3.606, 5.624, 9.977], [1.586, 7.946, 11.42], [10.055, 2.446, 9.103], [4.059, 4.326, 6.153], [10.076, 6.903, 7.945], [4.338, 6.888, 10.688], [8.303, 2.48, 12.601], [9.13, 8.247, 6.066], [6.52, 6.773, 7.908], [8.006, 0.011, 5.998], [5.262, 10.483, 11.505], [5.602, 4.932, 6.087], [1.937, 6.441, 5.845], [1.157, 7.651, 9.883], [5.473, 0.71, 6.736], [6.616, 5.748, 12.056], [7.048, 4.171, 8.14], [7.497, 7.012, 12.536], [9.766, 10.467, 7.851], [8.683, 0.76, 10.442], [5.302, 7.748, 9.733], [4.792, 0.464, 10.005], [3.537, 1.413, 9.566], [3.754, 3.017, 9.87], [0.783, 6.952, 12.351], [3.003, 5.303, 5.307], [2.064, 6.485, 7.47], [7.691, 1.737, 11.32], [7.218, 2.678, 15.002], [1.447, 4.219, 9.492], [5.044, 6.178, 12.002], [3.913, 1.186, 6.58], [7.56, 8.485, 11.77], [7.685, 4.262, 9.657], [3.216, 7.811, 11.383], [6.596, 9.566, 14.929], [9.46, 9.825, 6.361], [6.934, 5.422, 10.502], [7.665, 1.368, 8.193], [1.809, 9.397, 6.102], [7.863, 8.117, 10.171], [6.841, 5.403, 7.084], [6.835, 9.361, 8.112], [6.005, 9.086, 11.768], [0.061, 3.592, 10.121], [6.793, 7.977, 8.967], [0.389, 10.054, 5.577], [3.007, 0.001, 5.87], [2.307, 0.334, 11.957], [3.948, 2.685, 5.861], [3.047, 4.351, 9.164], [1.074, 7.456, 8.306], [0.328, 6.162, 5.54], [9.141, 1.09, 8.867], [9.542, 6.713, 6.418], [1.258, 3.935, 13.906], [3.537, 4.511, 7.634], [2.279, 0.897, 10.437], [1.426, 9.486, 12.013], [9.27, 4.597, 9.944], [3.166, 1.264, 8.025], [1.465, 8.93, 7.665], [0.277, 3.064, 11.636], [6.65, 4.472, 13.047], [2.218, 7.992, 5.34], [6.333, 1.099, 11.955], [7.841, 3.531, 13.78], [8.254, 5.712, 6.305], [3.889, 0.048, 12.407], [6.946, 0.243, 7.242], [0.61, 2.605, 13.246], [9.888, 8.877, 24.256], [2.884, 2.38, 22.687], [8.133, 4.784, 24.682], [8.137, 0.97, 23.167], [9.882, 2.382, 22.684], [4.635, 0.97, 23.17], [4.775, 5.138, 19.528], [8.148, 1.465, 20.833], [2.885, 7.627, 22.67], [1.136, 10.022, 24.688], [10.133, 1.37, 18.929], [8.139, 10.026, 24.688], [9.886, 5.1, 22.868], [6.387, 8.878, 24.26], [6.385, 10.354, 22.878], [1.138, 6.215, 23.15], [1.154, 3.706, 20.815], [4.613, 3.675, 20.912], [4.633, 10.025, 24.693], [9.396, 8.12, 15.106], [9.891, 7.628, 22.668], [2.887, 3.633, 24.268], [6.386, 3.636, 24.263], [8.134, 2.34, 24.639], [2.885, 2.621, 20.547], [9.884, 3.634, 24.266], [9.888, 10.354, 22.872], [4.563, 0.506, 17.011], [4.563, 10.492, 19.031], [8.199, 5.449, 19.102], [4.637, 2.338, 24.644], [9.661, 4.038, 19.376], [6.438, 8.017, 20.496], [1.136, 0.969, 23.166], [10.028, 2.488, 20.576], [1.214, 6.485, 20.977], [1.136, 7.579, 24.626], [9.874, 7.945, 20.535], [1.136, 4.778, 24.684], [1.101, 5.187, 19.332], [1.957, 6.695, 15.084], [6.37, 6.64, 19.014], [6.386, 5.101, 22.862], [8.139, 7.585, 24.621], [6.381, 2.38, 22.683], [2.888, 5.098, 22.87], [2.929, 7.844, 20.447], [8.137, 6.218, 23.148], [2.82, 9.268, 18.809], [4.638, 4.782, 24.684], [8.163, 6.574, 21.008], [2.886, 8.876, 24.258], [2.93, 4.083, 19.116], [8.245, 0.032, 18.93], [1.132, 2.335, 24.64], [4.628, 6.519, 21.046], [10.163, 1.729, 14.205], [8.356, 0.416, 16.976], [6.388, 7.631, 22.669], [2.809, 1.279, 19.051], [6.811, 4.18, 19.868], [8.166, 9.124, 20.644], [1.133, 1.171, 21.043], [8.147, 5.12, 17.204], [4.64, 7.584, 24.621], [1.189, 9.004, 20.792], [6.27, 2.445, 20.609], [2.886, 10.352, 22.874], [9.957, 6.606, 19.055], [4.635, 1.144, 20.928], [4.636, 6.217, 23.149], [1.196, 10.424, 19.373], [5.555, 2.466, 16.638], [8.538, 9.445, 12.533], [6.997, 7.325, 16.47], [3.702, 3.793, 12.982], [1.056, 4.931, 17.31], [6.232, 1.549, 18.812], [4.635, 9.001, 20.563], [3.021, 6.486, 18.918], [9.003, 4.54, 14.208], [4.053, 9.212, 15.152], [9.742, 3.114, 16.663], [8.581, 10.219, 14.738], [5.11, 4.402, 17.661], [6.454, 9.433, 18.816], [1.908, 1.541, 12.944], [0.017, 6.335, 14.362], [9.957, 9.363, 18.907], [4.586, 6.978, 16.022], [3.175, 5.44, 16.55], [4.055, 3.478, 15.384]]}, "structure_after_r2SCAN": {"cell_angstrom": [10.5, 10.5, 30.0], "elements": "O O Si O Si O Si O O O O Si O Si O O Si O O O O O O Si O O O O Si O O O Si Si Si O O Si O O Si O Si O O Si Si O O Si O Si Si O Si Si O O O O O O O O O O O Si O O Si Si Hf O O Hf O Hf Hf O O O O O O Hf O Hf O O O O O Hf Hf O Hf Hf O O Hf Hf O O Hf Hf Hf O O Hf O Hf O O O O O O Hf Hf O O O Hf O Hf O O O O O O O O O O O O Hf O O O Hf Hf Th O Ba Ba O O O O O Ba Ba Th O O O Th O O Th O", "tags": "11100011000100101010111111001111011110100100110001010000101110011011010122222211221222221121222212211121121121211122221212121121112111112112112111111111111111111111", "positions_angstrom": [[7.171, 2.931, 10.293], [3.696, 5.578, 10.004], [1.633, 7.872, 11.465], [10.055, 2.446, 9.103], [4.059, 4.326, 6.153], [10.076, 6.903, 7.945], [4.404, 6.859, 10.723], [8.554, 2.562, 12.43], [9.13, 8.247, 6.066], [6.52, 6.773, 7.908], [8.006, 0.011, 5.998], [5.449, 10.553, 11.432], [5.602, 4.932, 6.087], [1.937, 6.441, 5.845], [1.189, 7.634, 9.894], [5.473, 0.71, 6.736], [6.772, 5.829, 12.045], [7.048, 4.171, 8.14], [7.619, 7.115, 12.477], [9.766, 10.467, 7.851], [8.651, 0.767, 10.414], [5.342, 7.759, 9.772], [4.968, 0.593, 9.954], [3.604, 1.395, 9.545], [3.704, 3.0, 9.873], [0.92, 6.864, 12.433], [3.003, 5.303, 5.307], [2.064, 6.485, 7.47], [7.745, 1.813, 11.291], [7.861, 2.799, 14.902], [1.447, 4.288, 9.344], [5.173, 6.188, 12.024], [3.913, 1.186, 6.58], [7.821, 8.52, 11.641], [7.707, 4.292, 9.647], [3.27, 7.774, 11.372], [7.264, 9.606, 14.677], [9.46, 9.825, 6.361], [6.992, 5.479, 10.473], [7.665, 1.368, 8.193], [1.809, 9.397, 6.102], [7.982, 8.07, 10.047], [6.841, 5.403, 7.084], [6.835, 9.361, 8.112], [6.314, 9.234, 11.63], [0.12, 3.632, 10.049], [6.793, 7.977, 8.967], [0.389, 10.054, 5.577], [3.007, 0.001, 5.87], [2.478, 0.225, 11.894], [3.948, 2.685, 5.861], [3.06, 4.363, 9.163], [1.074, 7.456, 8.306], [0.328, 6.162, 5.54], [9.141, 1.09, 8.867], [9.542, 6.713, 6.418], [1.705, 3.893, 13.797], [3.537, 4.511, 7.634], [2.406, 0.699, 10.352], [1.528, 9.442, 12.052], [9.297, 4.597, 9.923], [3.166, 1.264, 8.025], [1.465, 8.93, 7.665], [0.539, 3.125, 11.517], [6.955, 4.55, 13.019], [2.218, 7.992, 5.34], [6.388, 1.242, 12.016], [8.277, 3.669, 13.618], [8.254, 5.712, 6.305], [4.066, -0.078, 12.292], [6.946, 0.243, 7.242], [0.971, 2.664, 13.064], [10.978, 8.838, 23.848], [3.974, 2.341, 22.279], [9.223, 4.745, 24.275], [9.227, 0.93, 22.76], [10.973, 2.343, 22.276], [5.725, 0.93, 22.763], [5.844, 5.106, 19.055], [9.205, 1.428, 20.357], [3.975, 7.588, 22.263], [2.226, 9.982, 24.28], [11.24, 1.336, 18.522], [9.229, 9.987, 24.28], [10.977, 5.061, 22.46], [7.477, 8.839, 23.852], [7.475, 10.315, 22.47], [2.228, 6.176, 22.743], [2.222, 3.66, 20.394], [5.698, 3.661, 20.471], [5.723, 9.986, 24.285], [10.067, 8.153, 14.973], [10.981, 7.589, 22.26], [3.977, 3.594, 23.861], [7.476, 3.597, 23.856], [9.224, 2.301, 24.232], [3.967, 2.585, 20.144], [10.975, 3.595, 23.858], [10.978, 10.315, 22.464], [5.435, 0.283, 16.686], [5.624, 10.405, 18.694], [9.283, 5.486, 18.651], [5.728, 2.299, 24.236], [10.657, 4.008, 19.012], [7.507, 7.97, 20.122], [2.226, 0.93, 22.758], [11.102, 2.45, 20.169], [2.302, 6.433, 20.59], [2.226, 7.54, 24.218], [10.964, 7.908, 20.162], [2.227, 4.739, 24.276], [2.152, 5.134, 18.943], [2.698, 6.733, 14.847], [7.444, 6.617, 18.613], [7.476, 5.062, 22.455], [9.229, 7.546, 24.214], [7.472, 2.341, 22.276], [3.978, 5.059, 22.462], [3.987, 7.772, 20.058], [9.227, 6.179, 22.741], [3.862, 9.182, 18.456], [5.728, 4.743, 24.276], [9.242, 6.507, 20.582], [3.976, 8.837, 23.85], [3.994, 3.999, 18.668], [9.342, -0.032, 18.596], [2.222, 2.296, 24.233], [5.708, 6.46, 20.617], [10.509, 1.776, 13.982], [9.309, 0.436, 16.679], [7.478, 7.592, 22.262], [3.886, 1.226, 18.675], [7.868, 4.112, 19.272], [9.25, 9.066, 20.296], [2.213, 1.139, 20.647], [9.473, 5.421, 16.707], [5.73, 7.545, 24.214], [2.26, 8.967, 20.437], [7.322, 2.44, 20.183], [3.976, 10.313, 22.467], [11.073, 6.583, 18.688], [5.706, 1.115, 20.576], [5.727, 6.178, 22.741], [2.279, 10.372, 19.008], [6.176, 2.356, 16.35], [8.956, 9.391, 12.265], [7.725, 7.322, 16.091], [4.124, 3.632, 12.755], [1.956, 4.892, 16.931], [7.063, 1.547, 18.41], [5.695, 8.938, 20.204], [4.042, 6.421, 18.504], [9.481, 4.668, 13.84], [4.652, 9.11, 14.845], [10.566, 2.965, 16.376], [9.244, 10.176, 14.447], [6.09, 4.516, 17.128], [7.532, 9.408, 18.49], [2.213, 1.55, 12.766], [0.618, 6.21, 14.64], [11.034, 9.321, 18.539], [5.412, 6.937, 15.495], [4.042, 5.431, 16.135], [4.623, 3.334, 15.11]]}, "run_times": ["melt and quench of 2 cells with the learned potential PET-MAD, 64 runs (164 atoms): 2,105 to 6,146 s each on 4 vCPUs (AMD EPYC, Intel Xeon).", "r²SCAN relaxation, 128 runs (164 atoms): 163 to 2,644 s each on 16 vCPUs (AMD EPYC, Intel Xeon).", "HSE06 single point, 4 runs (164 atoms): 470 to 730 s each on 16 vCPUs (AMD EPYC, Intel Xeon)."]}